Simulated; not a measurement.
{"series": "Exchange of OtBu in Ti(OtBu)4 with a co-reactant, in the gas", "what_changes": "the co-reactant", "about": "These values are gathered from the members' own records, and the series may have further members that aren't given here. A pair of members is compared in the methods that have both. The methods disagree on it if two put it in opposite orders, each by more than any stated margin, and it's otherwise too close to tell if one is within that margin. Signs are counted likewise. A percentage is null where the mean size is within the margin. Agreement between methods doesn't show that they're right.", "quantities": [{"quantity": "the reaction's enthalpy at 298 K, in kJ/mol", "methods_and_checks": ["Single points, in Gaussian bases, on PBE0-D3(BJ) structures, with shared vibrational and spin–orbit terms. CCSD(T) is in a triple-zeta basis, with MP2's correction to quadruple zeta. A member may never have been made. The check that follows covers only the members that are marked as within it. On 30 measured exchange enthalpies (nearly all the mean, per ligand, of replacing all of a centre's halides, methyls or hydrides with HF or water), ωB97M-V is off by a mean of 5 kJ/mol (11%), and passes the marks that were set beforehand."], "members": [{"member": "H2, which leaves H on the centre and gives H–OtBu", "ωB97M-V": 139.3, "PBE0-D3(BJ)": 141.1, "r²SCAN-D4": 155.0, "ωB97M(2)": 147.4}, {"member": "SiH4, which leaves H on the centre and gives SiH3–OtBu", "ωB97M-V": 68.3, "PBE0-D3(BJ)": 77.8, "r²SCAN-D4": 82.1, "ωB97M(2)": 77.2}, {"member": "HF, which leaves F on the centre and gives H–OtBu", "ωB97M-V": -41.1, "PBE0-D3(BJ)": -39.3, "r²SCAN-D4": -44.5, "ωB97M(2)": -37.3}, {"member": "NH3, which leaves NH2 on the centre and gives H–OtBu", "ωB97M-V": 74.5, "PBE0-D3(BJ)": 74.5, "r²SCAN-D4": 77.1, "ωB97M(2)": 79.2}, {"member": "H2O, which leaves OH on the centre and gives H–OtBu", "ωB97M-V": 18.0, "PBE0-D3(BJ)": 19.4, "r²SCAN-D4": 17.7, "ωB97M(2)": 21.9}, {"member": "H2S, which leaves SH on the centre and gives H–OtBu", "ωB97M-V": 38.5, "PBE0-D3(BJ)": 30.7, "r²SCAN-D4": 34.0, "ωB97M(2)": 34.5}], "agreement": {"margin": 4.0, "all methods": {"on_each_member's_sign": {"agree": 6, "disagree": 0}, "on_each_pair's_order": {"agree": 14, "disagree": 1}}, "PBE0-D3(BJ) against ωB97M-V": {"on_each_member's_sign": {"agree": 6, "disagree": 0}, "on_each_pair's_order": {"agree": 14, "disagree": 0, "too_close_to_tell": 1}, "mean_difference": 1.12, "mean_absolute_difference_as_percent_of_the_mean_size": 5.9, "mean_absolute_difference_in_changes_between_members_as_percent_of_their_mean_size": 8.4}, "r²SCAN-D4 against ωB97M-V": {"on_each_member's_sign": {"agree": 6, "disagree": 0}, "on_each_pair's_order": {"agree": 14, "disagree": 1}, "mean_difference": 3.98, "mean_absolute_difference_as_percent_of_the_mean_size": 10.6, "mean_absolute_difference_in_changes_between_members_as_percent_of_their_mean_size": 14.1}, "ωB97M(2) against ωB97M-V": {"on_each_member's_sign": {"agree": 6, "disagree": 0}, "on_each_pair's_order": {"agree": 14, "disagree": 0, "too_close_to_tell": 1}, "mean_difference": 4.23, "mean_absolute_difference_as_percent_of_the_mean_size": 8.8, "mean_absolute_difference_in_changes_between_members_as_percent_of_their_mean_size": 7.1}}}, {"quantity": "the saddle point's enthalpy over the separate reactants at 298 K, in kJ/mol", "methods_and_checks": ["Single points, in Gaussian bases, on PBE0-D3(BJ) structures, with shared vibrational and spin–orbit terms. CCSD(T) is in a triple-zeta basis, with MP2's correction to quadruple zeta. A member may never have been made. The check that follows covers only the members that are marked as within it. A check on 9 measured activation energies (of β-hydride elimination from alkyls of B, Al and Ga, and of the decay of SiH4, Si2H6 and GeH4) missed its marks, as only 5 gave a saddle in PBE0. With ωB97M-V added for such saddles, 9 of the same cases give one, and ωB97M-V is off by a mean of 10 kJ/mol (6.3%), and most on Si2H6, whose saddle lies under its products. Its changes between like molecules are 83% off, and too few are clear for a verdict. Any complex of the two reactants isn't calculated here. Where a Lewis acid meets a base such as NH3 or H2O, the barrier from their complex can be higher by 100 kJ/mol or more."], "members": [{"member": "H2, which leaves H on the centre and gives H–OtBu", "ωB97M-V": 150.3, "PBE0-D3(BJ)": 140.3, "r²SCAN-D4": 141.6, "ωB97M(2)": 151.2}, {"member": "HF, which leaves F on the centre and gives H–OtBu", "note": "The saddle lies below the separate reactants, which first bind to each other.", "ωB97M-V": -24.7, "PBE0-D3(BJ)": -23.6, "r²SCAN-D4": -35.1, "ωB97M(2)": -22.8}, {"member": "NH3, which leaves NH2 on the centre and gives H–OtBu", "note": "In enthalpy the saddle lies below the separate products, so parting those takes more than this barrier.", "ωB97M-V": 64.3, "PBE0-D3(BJ)": 60.6, "r²SCAN-D4": 57.1, "ωB97M(2)": 67.0}, {"member": "H2O, which leaves OH on the centre and gives H–OtBu", "ωB97M-V": 21.6, "PBE0-D3(BJ)": 21.8, "r²SCAN-D4": 14.0, "ωB97M(2)": 23.1}, {"member": "H2S, which leaves SH on the centre and gives H–OtBu", "note": "In enthalpy the saddle lies below the separate products, so parting those takes more than this barrier.", "ωB97M-V": 35.2, "PBE0-D3(BJ)": 22.3, "r²SCAN-D4": 20.3, "ωB97M(2)": 32.6}], "agreement": {"margin": 4.0, "all methods": {"on_each_member's_sign": {"agree": 5, "disagree": 0}, "on_each_pair's_order": {"agree": 9, "disagree": 0, "too_close_to_tell": 1}}, "PBE0-D3(BJ) against ωB97M-V": {"on_each_member's_sign": {"agree": 5, "disagree": 0}, "on_each_pair's_order": {"agree": 9, "disagree": 0, "too_close_to_tell": 1}, "mean_difference": -5.06, "mean_absolute_difference_as_percent_of_the_mean_size": 9.4, "mean_absolute_difference_in_changes_between_members_as_percent_of_their_mean_size": 9.7}, "r²SCAN-D4 against ωB97M-V": {"on_each_member's_sign": {"agree": 5, "disagree": 0}, "on_each_pair's_order": {"agree": 10, "disagree": 0}, "mean_difference": -9.76, "mean_absolute_difference_as_percent_of_the_mean_size": 16.5, "mean_absolute_difference_in_changes_between_members_as_percent_of_their_mean_size": 4.6}, "ωB97M(2) against ωB97M-V": {"on_each_member's_sign": {"agree": 5, "disagree": 0}, "on_each_pair's_order": {"agree": 10, "disagree": 0}, "mean_difference": 0.88, "mean_absolute_difference_as_percent_of_the_mean_size": 3.2, "mean_absolute_difference_in_changes_between_members_as_percent_of_their_mean_size": 3.0}}}]}